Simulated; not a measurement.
{"formula": "WFe3", "space_group": "P4/mmm", "property": "optical response and colour of a metal", "method": {"name": "r²SCAN", "program": "dft", "known_error": "In our tests on 21 metals, its reflectance near 633 nm missed the measured one by 4 percentage points in the median, but by 19 to 28 in copper, TiN and AuAl₂, and in an earlier test by 38 in VN."}, "notes": ["The spectrum is that of independent particles, without local fields or spin–orbit coupling. The free electrons' damping isn't calculated, but taken as 0.1 eV. The transitions between bands are smeared by 0.1 eV, and their lifetimes, which would smooth peaks and dips, are left out.", "A reflectance is a flat surface's at normal incidence, and the colour is that of its mirror reflection in daylight. They and ε are means over polarisations. The film is free-standing and has that mean ε, and the sunlight is AM1.5G. The sphere is far smaller than the wavelength, and a value for a range is a mean over photon energy. The dip is the lowest clear local minimum from 390 to 750 nm, and its place is only rough.", "These are the figures of the magnetic order that is given, and can change much with that order. The plasma energy and colour can be far off if the moments are false.", "The lowest plasmon is taken as the first energy at which ε₁ rises through zero with an ε₂ under 2, or under 5 if that zero is sharp. The strongest peak of energy loss can lie far higher. Over 8 eV ε₁ often grazes zero, so the plasmon can be many eV wide, and another zero could have counted. Its energy hasn't been tested against measurement.", "The remaining notes are on the crystal's structure and ground state.", "r²SCAN puts the magnetic metals Cr, Fe and Co too low in energy beside many of their compounds, so one that has been made can seem unstable, most of all where that element is among its competing phases.", "r²SCAN can give a metal moments that are too large, or that the real one lacks, and can choose the wrong order."], "structure": {"cell": {"a": 2.913, "c": 5.921}, "sites": [["W", "1a", 0, 0, 0], ["Fe", "1b", 0, 0, 0.5], ["Fe", "2h", 0.5, 0.5, 0.2655]], "relaxed_in": "r²SCAN", "starting_structure": "a calculated one from the Alexandria database"}, "values": {"unscreened_plasma_energy_of_free_electrons_eV": 4.92, "polarisation_of_plasmon_and_onset": "none, as they are those of the mean ε", "lowest_plasmon_eV": 16.14, "interband_onset_eV": null, "reflectance_percent": {"450 nm": 53, "550 nm": 55, "633 nm": 58, "650 nm": 58}, "permittivity_at_633_nm": {"ε1": -0.09, "ε2": 26}, "dip_in_reflectance": {"wavelength_nm": 410, "reflectance_percent": 53}, "interband_ε2": {"0.5 eV": 58, "0.75 eV": 61, "1 eV": 40, "1.25 eV": 35, "1.5 eV": 31, "2 eV": 25, "3 eV": 20, "5 eV": 11}, "plasmonic_quality_−ε1/ε2_at_633_nm": 0.0, "colour_CIELAB": {"L*": 79, "a*": 1, "b*": 2, "C*": 2}, "sunlight_absorbed_by_an_opaque_piece_percent": 39, "daylight_through_a_10_nm_film_percent": 19, "width_of_hyperbolic_range_eV": 0.0, "absorption_of_a_small_sphere_in_water_um2_per_um3": {"400 to 700 nm": 11, "700 to 1350 nm": 4.3}, "mean_interband_ε2_from_800_to_2500_nm": 45}, "ground_state": {"method": "r²SCAN", "program": "dft", "energy_above_hull_meV_per_atom": 103, "magnetic_order": "ferromagnetic"}, "notes_on_the_results": {"notes": ["The mean ε₁ first rises through zero at 1.86 eV, but with an ε₂ of 27 that is too damped to count as a plasmon. The lowest zero that is sharp, or has little loss, is the plasmon at 16.14 eV.", "The mean ε₂ of the transitions between bands is already over 1 at 0.3 eV, the lowest energy that is looked at, so no onset is given. A clear window, in which it stays under 1 just above the plasmon, is looked for only where the plasmon lies under 5 eV.", "At 633 nm, by axis, ε is −0.68 + 27i across c and 1.1 + 23i along c. Depending on the polarisation, it reflects 59% across c and 55% along c, a contrast of 4 points.", "The absorption of a small sphere of it in water has no strong, clear peak between 0.5 and 5 eV, but rises to 43 μm² per μm³ by 5 eV. The sphere's plasmon needs ε₁ near −3.5 and a small ε₂.", "From 1.56 eV to 2.28 eV, ε₁ is negative for one polarisation and positive for another, and that is the widest of several such stretches. But to count as hyperbolic it has to be larger in size than ε₂ in both, and no such range is 0.05 eV wide. Within that stretch it comes nearest at 1.71 eV, where ε is −1.7 + 30i across c and 1.5 + 25i along c."]}, "run_times": {"this_property": ["r²SCAN single point with independent-particle optics (4 atoms, 4,096 k-points, 73 bands, k·p interpolation between the k-points, spin-polarised): 5.0 min on 4 vCPUs (Intel Xeon)."]}}